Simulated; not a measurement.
{"formula": "Pt2Al2.25In0.75", "space_group": "P-3m1", "property": "random alloy", "of": {"alloy": "Pt2(Al1-xInx)3", "x": 0.25}, "method": {"name": "r²SCAN on a special quasirandom cell of 60 atoms, at 0 K and without the entropy of mixing", "program": "The DFT code, and icet 4.0 for the arrangement", "known_error": "We have no test on such alloys, and in our tests on eight alloys of two metals, the mixing energy missed the measured or fitted one by 17 meV per atom on average, and by 48 in Cu–Au."}, "notes": ["Neither end member was found to have moments, and the cell was calculated without spin.", "In is spread evenly over 2 kinds of site, though real atoms may prefer one.", "The formation energy is relative to fcc Pt, fcc Al and tetragonal In.", "Our list of phases has no other structure of this formula, so none was compared."], "values": {"mixing_energy_meV_per_atom": 42.5, "interaction_parameter_eV_per_shared_site": 0.378, "formation_energy_eV_per_atom": -0.92, "density_g_per_cm3": 10.46, "volume_Å3_per_atom": 17.04, "volume_above_vegards_law_percent": 0.7}, "structure": {"cell": {"a": 4.309, "c": 5.299}, "sites": [["Pt", "2d", "1/3", "2/3", 0.1657], [{"Al": 0.75, "In": 0.25}, "1a", 0, 0, 0], [{"Al": 0.75, "In": 0.25}, "2d", "1/3", "2/3", 0.6479]], "relaxed_in": "r²SCAN", "starting_structure": "one between the relaxed Pt2Al3 and Pt2In3, both begun in the structure of Pt2Al3, which is a calculated one from the Materials Project"}, "ground_state": {"method": "r²SCAN", "program": "dft", "energy_above_hull_meV_per_atom": 60}, "notes_on_the_results": {"notes": ["Among measured and predicted phases the hull is of Pt2Al3 (P-3m1), PtIn2 (Fm-3m) and PtAl (P2_13), and lies 18 meV per atom below the end members in this structure, from which the mixing energy is taken.", "The mixing energy takes the end members on the cell's own k-points, and would be 42.4 meV per atom with them on their usual meshes. In our tests on small cells of metals, the k-points left errors of up to 4 meV per atom in the mixing energy.", "The structure is the supercell's average, in Pt2Al3's symmetry, and the atoms lie up to 0.19 Å from its sites. A learned potential took the relaxation's first steps, and DFT finished it."]}, "run_times": {"this_property": ["r²SCAN single point, 12 runs (5 atoms): from 2 s (525 k-points, light settings) to 33 s (1,200 k-points) on 4 vCPUs (AMD EPYC), summing to 2.2 min.", "r²SCAN single point (60 atoms, 100 k-points): 5.6 min on 16 vCPUs (AMD EPYC).", "r²SCAN relaxation, 2 runs (5 atoms): 8 s (525 k-points, 4 steps) and 24 s (448 k-points, 5 steps) on 4 vCPUs (AMD EPYC).", "r²SCAN relaxation, 2 runs: 7 s (5 atoms, 1,152 k-points, 3 steps) and 14 min (60 atoms, 48 k-points, 5 steps) on 16 vCPUs (AMD EPYC).", "r²SCAN single point with band energies, 2 runs (5 atoms): 11 s (800 k-points, bands at 330 k-points) and 15 s (525 k-points, bands at 231 k-points) on 4 vCPUs (AMD EPYC).", "r²SCAN single point with density of states (5 atoms, 288 k-points, 2,304-point k-mesh for the density of states): 7 s on 4 vCPUs (AMD EPYC).", "r²SCAN+SOC single point with density of states (5 atoms, 288 k-points, 2,304-point k-mesh for the density of states): 13 s on 16 vCPUs (AMD EPYC).", "The learned potential PET-MAD, first guess at the structure, which DFT may not use (5 atoms): 12 s on 4 vCPUs (AMD EPYC).", "The learned potential PET-MAD, relaxations of the shaken end members, with the choice of their supercell (60 atoms): 24 s on 4 vCPUs (AMD EPYC).", "icet and the learned potential PET-MAD, search for a special quasirandom structure, and its relaxation to start DFT from (60 atoms): 27 s on 4 vCPUs (AMD EPYC).", "Together these used 5.5 vCPU-hours.", "Of these, the runs added for a random alloy's supercell (methods run: r²SCAN, a learned potential) used 5.5 vCPU-hours.", "A calculation may also rest on runs that weren't added for it.", "Its runs, timed or not, include those on its pure end members."]}}